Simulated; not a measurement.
{"formula": "K2NaZn2H5C4O14", "space_group": "P2_1/c", "property": "Bader charges", "method": {"name": "r²SCAN+rVV10, with Bader's analysis of the density", "program": "our DFT code", "known_error": "In our tests on over 100 crystals, our DFT code's and VASP's mean charges of an element differed by 0.01 e in the median, and by about 0.3 e at most, in perchlorates, where our DFT code's match a calculation with all the electrons."}, "notes": ["A Bader charge is not an oxidation state: in a salt it's usually smaller, and in an alloy it also counts how the atoms share the space.", "Our own script averages the atoms' charges, and gives any maximum of the density on a bond between two like atoms of a non-metal or metalloid to those atoms.", "The remaining notes are on the crystal's structure and ground state.", "The gap in r²SCAN+rVV10 is typically 20 to 30% too narrow, by our tests."], "structure": {"cell": {"a": 5.139, "b": 10.779, "c": 11.408, "beta": 113.76}, "sites": [["K", "4e", 0.0375, 0.1636, 0.5757], ["Na", "2a", 0, 0, 0], ["Zn", "4e", 0.3288, 0.6066, 0.2949], ["H", "2d", 0.5, 0, 0.5], ["H", "4e", 0.0572, 0.6938, 0.6819], ["H", "4e", 0.3804, 0.6616, 0.7301], ["C", "4e", 0.2873, 0.0769, 0.3197], ["C", "4e", 0.4244, 0.1286, 0.933], ["O", "4e", 0.0596, 0.065, 0.3383], ["O", "4e", 0.2093, 0.1705, 0.9482], ["O", "4e", 0.2445, 0.7064, 0.7569], ["O", "4e", 0.2864, 0.1164, 0.2138], ["O", "4e", 0.3317, 0.6209, 0.4705], ["O", "4e", 0.4048, 0.0907, 0.8221], ["O", "4e", 0.4691, 0.5477, 0.0892]], "relaxed_in": "r²SCAN+rVV10", "starting_structure": "a measured one from the Crystallography Open Database"}, "values": {"mean_charges_e": {"K": 0.89, "Na": 0.89, "Zn": 1.41, "H": 0.64, "C": 2.36, "O": -1.3}, "mean_basin_volumes_Å3": {"K": 18.7, "Na": 8.1, "Zn": 9.7, "H": 1.4, "C": 3.0, "O": 14.7}}, "ground_state": {"method": "r²SCAN+rVV10", "program": "our DFT code", "energy_above_hull_meV_per_atom": 0, "magnetic_order": "none"}, "run_times": {"this_property": ["Our DFT code, r²SCAN+rVV10 single point with Bader charges (56 atoms, 72 k-points): 44 s on 16 vCPUs (AMD EPYC)."]}}